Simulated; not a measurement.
{"formula": "FeGe", "space_group": "C2/m", "property": "vacancy", "of": {"defect": "Fe vacancy", "site": ["Fe", "2c", 0, 0, 0.5], "charge": 0}, "method": {"name": "r²SCAN supercell, relaxed in a fixed cell", "program": "dft", "known_error": "In 25 pure metals the vacancy's energy was 0.3 eV from the measured one on average and up to 1.1 eV off; no alloy or metallic compound was checked, and of magnetic compounds only two oxides, whose O vacancies were 0.3 and 0.9 eV too high."}, "notes": ["It is in a ferromagnetic supercell of 64 atoms that repeats every 9.5 Å.", "In the compound the chemical potential of Fe is at most its element's, and wherever it is lower, the vacancy costs less by as much.", "An element's sites are numbered in the order in which the structure lists them.", "The remaining notes are on the crystal's structure and ground state.", "A real form can lie above another if it is made at high pressure or temperature. DFT can also misrank two forms, as r²SCAN puts rutile above anatase, and hcp Co above bcc.", "r²SCAN puts the magnetic metals Cr, Fe and Co too low in energy beside many of their compounds, so one that has been made can seem unstable, most of all where that element is among its competing phases.", "r²SCAN can give a metal moments that are too large, or that the real one lacks, and can choose the wrong order."], "caution": "The crystal's structure or ground state is in some doubt; see the notes after the results.", "structure": {"cell": {"a": 11.754, "b": 4.028, "c": 4.947, "beta": 104.42}, "sites": [["Fe", "2a", 0, 0, 0], ["Fe", "2c", 0, 0, 0.5], ["Fe", "4i", 0.2031, 0, 0.3712], ["Ge", "4i", 0.1898, 0, 0.8573], ["Ge", "4i", 0.4339, 0, 0.7076]], "relaxed_in": "r²SCAN", "starting_structure": "a calculated one from the Materials Project"}, "values": {"formation_energy_with_its_atom_put_in_its_element_eV": 0.34, "the_same_with_no_atom_moved_eV": 0.65, "element_as": "ferromagnetic bcc Fe (space group Im-3m)", "change_of_net_moment_muB": -2.0}, "ground_state": {"method": "r²SCAN", "program": "dft", "energy_above_hull_meV_per_atom": 79, "magnetic_order": "ferromagnetic"}, "notes_on_the_results": {"notes": ["Of the sites that DFT relaxed, the cheapest is Fe2.", "Relaxing moves the nearest atoms: 4 Fe by 0.03 Å outwards on average; 6 Ge by 0.09 to 0.22 Å inwards.", "A learned potential (PET-OMat) gave DFT its first guesses, and found no other low minimum by pushing the atoms around this vacancy. Also relaxed: Fe3, 0.42 eV higher (its largest move is Ge's 0.11 Å); Fe1, 0.43 eV higher (its largest move is Ge's 0.12 Å). That comparison is only on the relaxation's coarser k-points.", "The remaining notes are on the crystal's structure and ground state.", "Another structure of this formula, one from the Materials Project in space group P6/mmm, lies 20 meV per atom below the crystal."]}, "run_times": {"this_property": ["The learned potential PET-OMat, relaxations of a supercell with a vacancy (63 atoms, 3 defect positions): 43 s on 16 vCPUs (Intel Xeon).", "r²SCAN relaxation in a fixed cell, 4 runs (18 k-points, spin-polarised): from 64 s to 2.0 min (both of those: 63 atoms, 4 steps) on 16 vCPUs (AMD EPYC), summing to 5.5 min.", "r²SCAN single point, 5 runs (spin-polarised): from 50 s (63 atoms, 18 k-points) to 4.4 min (63 atoms, 180 k-points) on 16 vCPUs (AMD EPYC), summing to 8.9 min.", "r²SCAN single point (8 atoms, 144 k-points, spin-polarised): 17 s on 4 vCPUs (AMD EPYC).", "Together these used 4.1 vCPU-hours.", "Its runs, timed or not, include those on the perfect crystal, but not any shared ones behind its element's energy."]}}